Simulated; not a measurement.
{"formula": "Ca7Cu17O24", "space_group": "Pm", "property": "refractive index and optical absorption", "method": {"name": "r²SCAN by independent particles, moved to HSE06's gap, without excitons, local fields, phonons or spin–orbit coupling", "program": "dft", "known_error": "We have no test on magnets, and in our tests on 54 other crystals with direct gaps over 1.2 eV, it missed the refractive index measured below the gap by 3% on average."}, "notes": ["The onsets share the error of HSE06's gap. In our tests on nine magnetic oxides of copper, HSE06's gap was always wider than the measured one, by 1.4 eV on average.", "The remaining notes are on the crystal's structure and ground state.", "A non-collinear magnetic order, of which none was calculated, may be lower.", "r²SCAN can choose the wrong magnetic order, or give one to a crystal that really has none."], "caution": "Some of these results are doubtful; see the notes after them.", "structure": {"cell": {"a": 3.529, "b": 16.149, "c": 10.04, "beta": 91.29}, "sites": [["Ca", "1a", 0, 0, 0], ["Ca", "2c", 0.0186, 0.2524, 0.9991], ["Ca", "2c", 0.2539, 0.1273, 0.5011], ["Ca", "2c", 0.2842, 0.3768, 0.5037], ["Cu", "1a", 0.7609, 0, 0.3365], ["Cu", "1a", 0.7676, 0, 0.6669], ["Cu", "1b", 0.1174, 0.5, 0.9992], ["Cu", "1b", 0.7606, 0.5, 0.3318], ["Cu", "1b", 0.8321, 0.5, 0.678], ["Cu", "2c", 0.4892, 0.3781, 0.1613], ["Cu", "2c", 0.4966, 0.1261, 0.8346], ["Cu", "2c", 0.5029, 0.1261, 0.1634], ["Cu", "2c", 0.5318, 0.3805, 0.8447], ["Cu", "2c", 0.7631, 0.2526, 0.3332], ["Cu", "2c", 0.7731, 0.2525, 0.671], ["O", "1a", 0.0079, 0, 0.5028], ["O", "1a", 0.5226, 0, 0.8319], ["O", "1a", 0.5311, 0, 0.1659], ["O", "1b", 0.0003, 0.5, 0.5023], ["O", "1b", 0.4747, 0.5, 0.1673], ["O", "1b", 0.6954, 0.5, 0.8592], ["O", "2c", 0.2169, 0.3847, 0.9963], ["O", "2c", 0.2527, 0.1251, 0.9977], ["O", "2c", 0.5266, 0.2534, 0.837], ["O", "2c", 0.5389, 0.253, 0.1602], ["O", "2c", 0.7282, 0.127, 0.3352], ["O", "2c", 0.7339, 0.3769, 0.3313], ["O", "2c", 0.7369, 0.1269, 0.6688], ["O", "2c", 0.7693, 0.3769, 0.6764], ["O", "2c", 0.9942, 0.2536, 0.5028]], "relaxed_in": "r²SCAN", "starting_structure": "a calculated one from the Materials Project"}, "values": {"refractive_index_at_long_wavelengths": 2.41, "electronic_permittivity": 5.79, "refractive_index_at_589_nm": 2.64, "refractive_index_at_589_nm_by_polarisation": {"at 7° from a": 1.99, "nearly perpendicular to the ab plane": 2.29, "along b": 3.42}, "birefringence_at_long_wavelengths": 1.047, "birefringence_at_589_nm": 1.437, "onset_of_direct_absorption_at_1_per_μm_eV": 3.12, "onset_above_band_gap_eV": 0.04, "onset_of_direct_absorption_at_10_per_μm_eV": 3.33, "direct_absorption_at_589_nm_per_μm": 0, "efficiency_of_an_ideal_solar_cell_0.5_μm_thick_by_direct_absorption_percent": 3.3}, "ground_state": {"method": "r²SCAN", "program": "dft", "energy_above_hull_meV_per_atom": 48, "magnetic_order": "ferrimagnetic"}, "notes_on_the_results": {"notes": ["Every transition is moved up by 2.14 eV, which makes the least direct gap 3.10 eV, as in HSE06. That is also its band gap, to within 0.02 eV.", "The transition across r²SCAN's least direct gap, at Γ, is weak: its Kane energy 2|p|²/m is 0.05 eV, as a mean over polarisations. That is summed over the 2 transitions within about 0.03 eV of the lowest. The first transition at that point whose mean Kane energy is 1 eV or more lies 0.38 eV higher.", "Some polarisation reaches 1 per μm at 3.11 eV, and at 3.27 eV all of them do, a spread of 0.16 eV. The first polarisation lies at 33° from c and the last at 22° from a, 82° apart.", "Up to 10 eV, the mean ε₂, smoothed by 0.1 eV, has peaks of 20 at 3.6 eV and 4.1 at 8.7 eV.", "Sunlight (AM1.5G) offers 1.4 mA/cm² above the band gap of 3.09 eV, of which a film 500 nm thick on a mirror, with no reflection at its front, absorbs 1.3. With only the radiative loss of a perfect absorber with that gap, a film's efficiency would be 3.3%. That is as uncertain as the absorption near the edge.", "The shift exceeds the gap that it corrects, so the strength of the absorption near the edge is uncertain. Where that absorption is strong, the index is uncertain too, even at long wavelengths. In a magnet one shift for all transitions is crude, and those within an ion's own shell, which colour many such crystals, are missing.", "The remaining notes are on the crystal's structure and ground state.", "The crystal's relaxation began in space group Pmm2 with 48 atoms in the primitive cell, and didn't keep that symmetry.", "Without a U, the gap in r²SCAN of a compound with moments on an open d shell can be several times too narrow."]}, "run_times": {"this_property": ["HSE06 single point with band energies (48 atoms, 12 k-points, bands at 7 k-points, spin-polarised): 4.0 min on 32 vCPUs (AMD EPYC).", "r²SCAN single point with independent-particle optics (48 atoms, 72 k-points, 433 bands, k·p interpolation between the k-points, spin-polarised): 12 min on 16 vCPUs (AMD EPYC).", "r²SCAN single point with independent-particle optics (48 atoms, 72 k-points, 1 k-point for the optics, 95 empty bands, spin-polarised): 11 min on 16 vCPUs (AMD EPYC).", "Together these used 8.1 vCPU-hours."]}}